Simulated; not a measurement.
{"formula": "AgGa3(BO3)4", "space_group": "R32", "property": "relaxed structure and formation energy", "method": {"name": "r²SCAN", "program": "dft", "known_error": "On oxides and halides in our tests, it missed measured formation enthalpies by 0.07 eV per atom and volumes by 1% on average. Its competing phases and elements may have used any of our builds. Put on one zero, their energies agreed within 0.13 meV per atom in nine of ten, but about one magnetic run in fifty ended in another state."}, "notes": ["A learned potential took the relaxation's first steps, and DFT finished it. No distortion of lower symmetry was looked for, except any that an order of spins or orbitals brings, so the crystal may be unstable against one.", "The hull is built from a list of measured and predicted phases of these elements, in the same method. Most of those were relaxed by a learned potential and then loosely by DFT, which in a few left the potential's cell as it was.", "In our tests the cohesive energies of 22 transition metals missed by 0.4 eV per atom on average, and a compound carries its elements' errors in proportion.", "A label such as B1 counts that element's sites, in the structure's order.", "Our list of phases has no other structure of this formula, so none was compared.", "Without a U, r²SCAN can turn an insulating oxide or halide with moments into a metal.", "r²SCAN can give a metal moments that are too large, or that the real one lacks, and can choose the wrong order."], "caution": "Some of these results are doubtful; see the notes after them.", "structure": {"cell": {"a": 9.453, "c": 7.402}, "sites": [["Ag", "3a", 0, 0, 0], ["Ga", "9d", 0.5539, 0, 0], ["B", "3b", 0, 0, 0.5], ["B", "9e", 0.4479, 0, 0.5], ["O", "9e", 0.592, 0, 0.5], ["O", "9e", 0.8547, 0, 0.5], ["O", "18f", 0.0293, 0.2175, 0.182]], "relaxed_in": "r²SCAN", "before_relaxation": {"source": "a calculated one from the Alexandria database", "space_group": "R32", "cell": {"a": 9.556, "c": 7.554}, "sites": [["Ag", "3a", 0, 0, 0], ["Ga", "9d", 0.5531, 0, 0], ["B", "3b", 0, 0, 0.5], ["B", "9e", 0.4481, 0, 0.5], ["O", "9e", 0.5922, 0, 0.5], ["O", "9e", 0.8553, 0, 0.5], ["O", "18f", 0.0283, 0.2173, 0.183]]}}, "values": {"formation_energy_eV_per_atom": -2.016, "energy_above_hull_meV_per_atom": 86, "cohesive_energy_eV_per_atom": 5.53, "band_gap_eV": 0.0, "states_at_fermi_level_per_eV_per_atom": 0.11, "unenhanced_sommerfeld_coefficient_mJ_per_K2_per_mol_of_atoms": 0.27, "density_g_per_cm3": 4.8, "volume_Å3_per_atom": 9.55, "magnetic_order": "ferromagnetic", "kind_of_order_is_decided_in_this_method": true, "net_moment_μB_per_formula_unit": 2.0, "dimensions_of_bonding": 3, "is_polar": false, "nearest_neighbours_Å": {"B–O": 1.36, "Ga–O": 1.93, "Ag–O": 2.36}, "neighbours": {"Ag": "6 O at 2.36 Å [distorted AgO₆ trigonal prism]", "Ga": "6 O (2 at 1.93 and 4 at 1.98 Å) [GaO₆ octahedron, angles 78 to 99°]", "B1 and B2": "3 O at 1.36 to 1.37 Å", "O1 and O2": "1 B at 1.36 to 1.37 Å and 2 Ga at 1.98 Å", "O3": "1 B at 1.37 Å, 1 Ga at 1.93 Å (B–O–Ga 134°) and 1 Ag at 2.36 Å"}, "shortest_distances_of_other_pairs_Å": {"Ga–Ga": 3.08, "Ag–Ga": 3.71}, "lowest_mixture_of_other_formulas": [{"formula": "GaBO3", "space_group": "R-3c", "share_of_atoms": 0.667, "formation_energy_eV_per_atom": -2.343, "structure_is_from": "the Materials Project"}, {"formula": "AgB2O4", "space_group": "I-42d", "share_of_atoms": 0.233, "formation_energy_eV_per_atom": -1.904, "structure_is_by_analogy": true}, {"formula": "AgGaO2", "space_group": "P6_3/mmc", "share_of_atoms": 0.067, "formation_energy_eV_per_atom": -1.423, "structure_is_from": "the Materials Project"}, {"formula": "O2", "space_group": "C2/m", "share_of_atoms": 0.033, "formation_energy_eV_per_atom": -0.028, "structure_is_from": "the Materials Project"}], "energy_above_that_mixture_meV_per_atom": 86}, "notes_on_the_results": {"notes": ["The states at the Fermi level are averaged over about 0.1 eV. Its bands overlap so little that this average may be what gives it most of them, so they and the Sommerfeld coefficient are only rough.", "Through its 6 O, Ag shares corners with 6 Ga and 6 B. Through its 6 O, Ga shares edges with 2 Ga, and corners with 2 Ag and 6 B. Through its 3 O, B1 shares corners with 6 Ga. Through its 3 O, B2 shares corners with 2 Ag and 4 Ga.", "The formation energy is relative to fcc Ag, α-Ga, α-rhombohedral B and O₂ molecules.", "It has no gap, as the valence and conduction bands overlap, by at least 0.04 eV."]}, "run_times": {"relaxation_and_ground_state": ["The learned potential PET-MAD, first guess at the structure, which DFT may not use (20 atoms): 13 s on 4 vCPUs (Intel Xeon).", "r²SCAN single point, 4 runs (20 atoms): from 16 s (180 k-points, light settings) to 26 s (160 k-points, spin-polarised, light settings) on 4 vCPUs (AMD EPYC), summing to 85 s.", "r²SCAN single point, 11 runs (spin-polarised): from 9 s (20 atoms, 100 k-points, light settings) to 68 s (80 atoms, 64 k-points, light settings) on 16 vCPUs (AMD EPYC), summing to 4.0 min.", "r²SCAN relaxation, 3 runs (20 atoms, spin-polarised): from 21 s (208 k-points, 6 steps) to 48 s (504 k-points, 2 steps) on 16 vCPUs (AMD EPYC), summing to 1.8 min.", "r²SCAN single point with band energies, 6 runs (20 atoms, 540 k-points, spin-polarised): from 21 s (bands at 6 k-points) to 81 s (bands at 509 k-points) on 16 vCPUs (AMD EPYC), summing to 3.9 min.", "Together these used 2.7 vCPU-hours."]}}